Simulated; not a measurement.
{"formula": "C7H7NO5U", "space_group": "P-1", "property": "electric field gradients and quadrupole couplings", "method": {"name": "r²SCAN+rVV10", "program": "dft", "known_error": "In our tests on 74 crystals, 83 quadrupole couplings of various elements lay typically 10% from the measured ones, and within 25% four times in five, though small ones can be far off."}, "notes": ["The gradients are for atoms at rest. Vzz is the tensor's principal value of largest size. A coupling is the size of eQVzz/h, for the isotope's tabulated quadrupole moment Q (Stone, IAEA, INDC(NDS)-0833, 2021). A site's number counts its element's sites in the structure's order. The gradients are calculated with harder PAW data than usual, which can change the gradients at elements other than U by about a tenth.", "Spin–orbit coupling is left out, which can move the gradients at and beside U. In our tests it moved some heavy elements' by next to nothing, and Bi's in Bi₂Se₃ by over half.", "Our tests had no ²H, and no ¹⁴N in a molecule. Where water or a CH₃, NH₃ or NH₄ group turns, a measured coupling is an average, and can be far smaller.", "The remaining notes are on the crystal's structure and ground state.", "The gap in r²SCAN+rVV10 is typically 20 to 30% too narrow, by our tests.", "With spin–orbit coupling a gap in r²SCAN+rVV10 is usually too narrow, so it needn't be nearer the real one than the gap without."], "caution": "Some of these results are doubtful; see the notes after them.", "values": {"sites": {"N": {"Vzz_1e21_V_per_m2": -6.8, "asymmetry": 0.08, "isotope": "14N", "quadrupole_coupling_size_MHz": 3.36, "highest_NQR_line_MHz": 2.59}, "H1": {"Vzz_1e21_V_per_m2": 2.52, "asymmetry": 0.0, "isotope": "2H", "quadrupole_coupling_size_MHz": 0.174, "highest_NQR_line_MHz": 0.131}, "H2": {"Vzz_1e21_V_per_m2": 2.73, "asymmetry": 0.07, "isotope": "2H", "quadrupole_coupling_size_MHz": 0.189, "highest_NQR_line_MHz": 0.145}, "H3": {"Vzz_1e21_V_per_m2": 3.95, "asymmetry": 0.04, "isotope": "2H", "quadrupole_coupling_size_MHz": 0.273, "highest_NQR_line_MHz": 0.207}, "H4": {"Vzz_1e21_V_per_m2": 2.77, "asymmetry": 0.05, "isotope": "2H", "quadrupole_coupling_size_MHz": 0.192, "highest_NQR_line_MHz": 0.146}, "H5": {"Vzz_1e21_V_per_m2": 2.62, "asymmetry": 0.09, "isotope": "2H", "quadrupole_coupling_size_MHz": 0.181, "highest_NQR_line_MHz": 0.14}, "H6": {"Vzz_1e21_V_per_m2": 2.73, "asymmetry": 0.03, "isotope": "2H", "quadrupole_coupling_size_MHz": 0.188, "highest_NQR_line_MHz": 0.143}, "H7": {"Vzz_1e21_V_per_m2": 2.79, "asymmetry": 0.08, "isotope": "2H", "quadrupole_coupling_size_MHz": 0.193, "highest_NQR_line_MHz": 0.149}, "U": {"Vzz_1e21_V_per_m2": 99.1, "asymmetry": 0.03, "Vzz_axis": "towards a neighbouring O"}, "C1": {"Vzz_1e21_V_per_m2": 3.66, "asymmetry": 0.03}, "C2": {"Vzz_1e21_V_per_m2": 3.24, "asymmetry": 0.57}, "C3": {"Vzz_1e21_V_per_m2": 3.94, "asymmetry": 0.67}, "C4": {"Vzz_1e21_V_per_m2": 4.69, "asymmetry": 0.09}, "C5": {"Vzz_1e21_V_per_m2": -1.07, "asymmetry": 0.47}, "C6": {"Vzz_1e21_V_per_m2": 4.79, "asymmetry": 0.22}, "C7": {"Vzz_1e21_V_per_m2": 3.3, "asymmetry": 0.18}, "O1": {"Vzz_1e21_V_per_m2": -10.6, "asymmetry": 0.84, "isotope": "17O", "quadrupole_coupling_size_MHz": 6.55, "highest_NQR_line_MHz": 1.78}, "O2": {"Vzz_1e21_V_per_m2": 0.6, "asymmetry": 0.3, "isotope": "17O", "quadrupole_coupling_size_MHz": 0.372, "highest_NQR_line_MHz": 0.11}, "O3": {"Vzz_1e21_V_per_m2": 11.3, "asymmetry": 0.46, "isotope": "17O", "quadrupole_coupling_size_MHz": 7.01, "highest_NQR_line_MHz": 2.02}, "O4": {"Vzz_1e21_V_per_m2": 0.64, "asymmetry": 0.54, "isotope": "17O", "quadrupole_coupling_size_MHz": 0.397, "highest_NQR_line_MHz": 0.113}, "O5": {"Vzz_1e21_V_per_m2": -12.5, "asymmetry": 0.66, "isotope": "17O", "quadrupole_coupling_size_MHz": 7.73, "highest_NQR_line_MHz": 2.16}}}, "structure": {"cell": {"a": 6.4, "b": 8.098, "c": 8.912, "alpha": 90.05, "beta": 96.66, "gamma": 110.37}, "sites": [["N", "2i", 0.0812, 0.4836, 0.2468], ["H", "2i", 0.0506, 0.289, 0.9159], ["H", "2i", 0.092, 0.0725, 0.2552], ["H", "2i", 0.208, 0.0838, 0.5256], ["H", "2i", 0.2851, 0.9898, 0.8982], ["H", "2i", 0.3117, 0.3789, 0.348], ["H", "2i", 0.3345, 0.4311, 0.9579], ["H", "2i", 0.4111, 0.7377, 0.9612], ["U", "2i", 0.3172, 0.7866, 0.3849], ["C", "2i", 0.0258, 0.1763, 0.2284], ["C", "2i", 0.1169, 0.5484, 0.8389], ["C", "2i", 0.1505, 0.3478, 0.2794], ["C", "2i", 0.1809, 0.8573, 0.8576], ["C", "2i", 0.188, 0.3937, 0.873], ["C", "2i", 0.2388, 0.3181, 0.7316], ["C", "2i", 0.2528, 0.7175, 0.8921], ["O", "2i", 0.0817, 0.2538, 0.6252], ["O", "2i", 0.3053, 0.9034, 0.216], ["O", "2i", 0.3173, 0.0252, 0.5292], ["O", "2i", 0.3217, 0.6555, 0.5449], ["O", "2i", 0.4358, 0.3212, 0.7294]], "relaxed_in": "r²SCAN+rVV10", "starting_structure": "a measured one from the Crystallography Open Database"}, "ground_state": {"method": "r²SCAN+rVV10", "program": "dft", "energy_above_hull_meV_per_atom": 173, "magnetic_order": "none"}, "notes_on_the_results": {"notes": ["Where the asymmetry is near 1, Vzz's sign and axis say little."]}, "run_times": {"this_property": ["r²SCAN+rVV10 single point with electric field gradients (42 atoms, 96 k-points, 800 eV cutoff): 84 s on 16 vCPUs (AMD EPYC)."]}}